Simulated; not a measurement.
{"formula": "Ba4MgZn3", "space_group": "P4/mmm", "property": "Bader charges", "method": {"name": "r²SCAN, with Bader's analysis of the density", "program": "our DFT code", "known_error": "In our tests on over 100 crystals, our DFT code's and VASP's mean charges of an element differed by 0.01 e in the median, and by about 0.3 e at most, in perchlorates, where our DFT code's match a calculation with all the electrons."}, "notes": ["A Bader charge is not an oxidation state: in a salt it's usually smaller, and in an alloy it also counts how the atoms share the space.", "Our own script averages the atoms' charges, and gives any maximum of the density on a bond between two like atoms of a non-metal or metalloid to those atoms.", "Electrons between the atoms, as in an electride, count as an atom's unless the density has a maximum there."], "values": {"mean_charges_e": {"Ba": 1.0, "Mg": -0.68, "Zn": -1.1}, "mean_basin_volumes_Å3": {"Ba": 32.8, "Mg": 39.5, "Zn": 38.7}}, "structure": {"cell": {"a": 5.87, "c": 8.32}, "sites": [["Ba", "4i", 0, 0.5, 0.2618], ["Mg", "1a", 0, 0, 0], ["Zn", "1b", 0, 0, 0.5], ["Zn", "1c", 0.5, 0.5, 0], ["Zn", "1d", 0.5, 0.5, 0.5]], "relaxed_in": "r²SCAN", "starting_structure": "a calculated one from the Alexandria database"}, "ground_state": {"method": "r²SCAN", "program": "our DFT code", "energy_above_hull_meV_per_atom": 52, "magnetic_order": "none"}, "run_times": {"this_property": ["Our DFT code, r²SCAN single point with Bader charges (8 atoms, 294 k-points): 25 s on 4 vCPUs (AMD EPYC)."]}}